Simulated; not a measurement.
{"formula": "AlNbO4", "space_group": "C2/m", "property": "quasiparticle band gap", "method": {"name": "G₀W₀ from r²SCAN, without phonons or spin–orbit coupling, but for the values that name the coupling", "program": "dft", "known_error": "In our tests on 47 oxides of early transition metals, G₀W₀ from r²SCAN was nearly always too wide: by 0.3 eV on average against ten band gaps, and by 1.2 against 37 edges of absorption. With Ti, V or Cr that is probably partly because our basis is incomplete."}, "notes": ["For the gap with spin–orbit coupling, each band edge is moved as the coupling moves it in r²SCAN.", "Excitons absorb light below this gap: by some tens of meV in a covalent semiconductor, by up to several tenths of an eV in an oxide, and by 1 to 4 eV where molecular ions or separate groups, such as NO₂⁻ or VO₄³⁻, hold them.", "The DFT code gives the quasiparticle levels, and our own scripts extrapolate them in plane waves and k-points and interpolate them onto a denser mesh of k-points.", "Coordinates of k are in the reciprocal axes of the conventional cell."], "structure": {"cell": {"a": 12.135, "b": 3.766, "c": 6.482, "beta": 107.76}, "sites": [["Al", "4i", 0.2021, 0, 0.3235], ["Nb", "4i", 0.1047, 0, 0.7369], ["O", "4i", 0.0572, 0, 0.3624], ["O", "4i", 0.1409, 0, 0.0265], ["O", "4i", 0.2631, 0, 0.6417], ["O", "4i", 0.3576, 0, 0.2965]], "relaxed_in": "r²SCAN", "starting_structure": "a calculated one from the Materials Project"}, "values": {"band_gap_eV": 5.93, "gap_type": "indirect", "valence_top_at": "near k = (0.97, 0.42, −0.48)", "conduction_bottom_at": "zone-boundary point k = (0, 0, 0.5)", "least_direct_gap_eV": 6.15, "least_direct_gap_at": "near k = (0.83, 0, −0.17)", "numerical_error_eV": 0.07, "quasiparticle_weight_at_valence_top": 0.77, "quasiparticle_weight_at_conduction_bottom": 0.8, "gap_between_the_same_states_in_r²SCAN_eV": 4.04, "gap_between_the_same_states_with_bare_exchange_eV": 14.7, "band_gap_with_spin_orbit_eV": 5.93, "least_direct_gap_with_spin_orbit_eV": 6.15}, "ground_state": {"method": "r²SCAN", "program": "dft", "energy_above_hull_meV_per_atom": 0, "band_gap_eV": 4.04, "magnetic_order": "none"}, "notes_on_the_results": {"notes": ["On 48 k-points, with the screening and the empty bands cut off at 100 eV, G₀W₀'s gap is an unconverged 5.69 eV. Extrapolating the mesh, from 16 and 48 points, changes that by +0.01 eV. Extrapolating the basis, by runs with harder PAW files and cutoffs of up to 260 eV on a coarser mesh, and by a remainder that is fitted to higher cutoffs in small cells, changes it by +0.24 eV. An edge lies between the mesh's points, where the correction is interpolated. The numerical error is about ±0.07 eV, mostly from the basis.", "Spin–orbit coupling changes r²SCAN's gap by under 0.02 eV."]}, "run_times": {"this_property": ["G₀W₀@r²SCAN quasiparticle energies with their ground state, 4 runs (12 atoms): from 31 s (2×2×2 k-mesh, 360 bands, 100 eV screening cutoff) to 3.1 min (2×2×2 k-mesh, 727 bands, 165 eV screening cutoff) on 4 vCPUs (AMD EPYC), summing to 5.9 min.", "G₀W₀@r²SCAN quasiparticle energies with their ground state, 2 runs (12 atoms): 4.6 min (48 k-points, 360 bands, 100 eV screening cutoff) and 9.4 min (2×2×2 k-mesh, 1,391 bands, 260 eV screening cutoff) on 16 vCPUs (Intel Xeon).", "r²SCAN single point with band energies, 2 runs (12 atoms, 72 k-points): 4 s (bands at 3 k-points) and 5 s (bands at 13 k-points) on 4 vCPUs (AMD EPYC).", "r²SCAN+SOC single point with band energies (12 atoms, 72 k-points, with a search for the band edges): 74 s on 16 vCPUs (AMD EPYC).", "Together these used 4.5 vCPU-hours."]}}